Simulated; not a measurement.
{"formula": "AuInZrTe3", "space_group": "Cmcm", "property": "orbital make-up of the electronic states", "method": {"name": "r²SCAN+rVV10, with Löwdin's projections of the states", "program": "our DFT code", "known_error": "In our tests on 61 crystals, our DFT code and VASP agreed within 0.05 eV on a centre and 1 point on a share nine times in ten, but another choice of orbitals often changes a share by 10 to 60% of itself, and typically moves a centre by 0.1 eV, or by 0.3 for an early metal's d and 0.7 for a metal's p."}, "notes": ["Our DFT code projects the states on free atoms' orbitals, made orthogonal by Löwdin's method, and our own script averages over energy, so counts and shares are approximate.", "A shell's centre is the mean energy of the middle 80% of its filled states, over all its element's atoms, and its marks are the means around their 10% and 90% points. Its count includes its share of the bonds, so a formally empty shell has one too.", "Energies are from the Fermi level, and states are counted down to −12 eV, or −17 for In 5s, In 5p, Zr 4d, Te 5s and Te 5p. A shell may have gaps between its marks, so its centre is a mean and needn't be a level. Weight in a distant band can pull a mark far out, and the centre too.", "Densities of states are of both spins, and are converged to about 5%, except beside narrow peaks and in dips. Those at the Fermi level are averaged over about 0.1 eV, so beside a steep edge they take in its tail.", "The rest of the states lies in shells that aren't named, such as most elements' outer s, or in no orbital, as between the atoms. Most metals' empty p shells aren't projected on, so their neighbours' counts and shares take in part of that weight.", "These states are calculated without spin–orbit coupling, which would split Au 5d, In 5p and Te 5p."], "caution": "The crystal's structure or ground state is in some doubt; see the notes after the results.", "values": {"filled_shells": {"Au 5d": {"electrons_per_atom": 9.6, "centre_eV": -5.04, "lower_mark_eV": -6.0, "upper_mark_eV": -2.7}, "In 5s": {"electrons_per_atom": 1.8, "centre_eV": -4.1, "lower_mark_eV": -6.8, "upper_mark_eV": -1.1}, "In 5p": {"electrons_per_atom": 1.3, "centre_eV": null, "lower_mark_eV": null, "upper_mark_eV": -1.7}, "Zr 4d": {"electrons_per_atom": 2.9, "centre_eV": -3.05, "lower_mark_eV": null, "upper_mark_eV": -1.0}, "Te 5s": {"electrons_per_atom": 1.8, "centre_eV": -11.83, "lower_mark_eV": -12.5, "upper_mark_eV": -7.7}, "Te 5p": {"electrons_per_atom": 4.4, "centre_eV": -3.37, "lower_mark_eV": -6.0, "upper_mark_eV": -1.2}}, "states_at_the_fermi_level_per_eV_per_atom": 0.1, "mean_states_per_eV_per_atom_in_ranges_from_the_fermi_level": {"−1.5 to 0 eV": 0.38, "−0.3 to 0 eV": 0.077, "0 to 0.3 eV": 0.18, "0 to 1.5 eV": 0.61}, "shares_at_the_fermi_level_percent": {"Zr 4d": 54, "Te 5p": 28, "In 5p": 6, "Au 5d": 5, "In 5s": 2, "Te 5s": 1, "the rest": 5}, "states_at_the_fermi_level_per_eV_per_atom_of_its_element": {"Au 5d": 0.03, "In 5s": 0.011, "In 5p": 0.038, "Zr 4d": 0.34, "Te 5s": 0.002, "Te 5p": 0.058}}, "structure": {"cell": {"a": 4.094, "b": 14.965, "c": 10.829}, "sites": [["Au", "4c", 0, 0.4626, 0.25], ["In", "4c", 0, 0.767, 0.25], ["Zr", "4a", 0, 0, 0], ["Te", "4c", 0, 0.0849, 0.25], ["Te", "8f", 0, 0.3606, 0.0429]], "relaxed_in": "r²SCAN+rVV10", "starting_structure": "a calculated one from the Open Quantum Materials Database"}, "ground_state": {"method": "r²SCAN+rVV10", "program": "our DFT code", "energy_above_hull_meV_per_atom": 106, "magnetic_order": "none"}, "notes_on_the_results": {"notes": ["Part of In 5p lies far down, among the s bands, which pull its lower mark down to −12.1 eV, and can pull its centre too, which comes out at −5.20 eV, so neither is given as a value.", "Part of Zr 4d lies far down, among the s bands, which pull its lower mark down to −7.8 eV, so that isn't given as a value.", "Within 1.5 eV of the Fermi level the density of states, per eV and atom and averaged over about 0.1 eV, is highest (0.99) at +1.00 eV. Within 1.5 eV of the Fermi level it is lowest (0.064) at −0.05 eV.", "The remaining notes are on the crystal's structure and ground state.", "The ground state's bands, in r²SCAN+rVV10, touch or overlap only slightly, and that functional can close a real gap."]}, "run_times": {"this_property": ["Our DFT code, r²SCAN+rVV10 single point with density of states (12 atoms, 324 k-points, 1,734-point k-mesh for the density of states): 62 s on 16 vCPUs (AMD EPYC)."]}}